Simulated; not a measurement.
{"formula": "HfNiP2", "space_group": "P4/nmm", "property": "plasma frequency and Fermi velocity", "method": {"name": "r²SCAN", "program": "The DFT code and BoltzTraP2 26.3.1", "known_error": "In our tests on 28 metals, its plasma frequencies missed the measured ones by 13% in the median and were mostly too high, most of all in the magnets Fe and FeSn, at 1.7 and 2.6 times the measured."}, "notes": ["BoltzTraP2 interpolated the bands from 1085 irreducible k-points. The sums over the Fermi surface are at 300 K, without spin–orbit coupling. The plasma frequency is Drude's, unscreened. All electrons are taken to have one mean free path λ, which isn't calculated. Correlations that make electrons heavier are left out."], "structure": {"origin_choice": 2, "cell": {"a": 3.579, "c": 8.831}, "sites": [["Hf", "2c", 0.25, 0.25, 0.2697], ["Ni", "2a", 0.75, 0.25, 0], ["P", "2b", 0.75, 0.25, 0.5], ["P", "2c", 0.25, 0.25, 0.8426]], "relaxed_in": "r²SCAN", "starting_structure": "a calculated one from the Alexandria database"}, "values": {"plasma_frequency_eV": 4.24, "rms_fermi_velocity_1e5_m_per_s": 6.05, "resistivity_times_mean_free_path_1e-16_ohm_m2": 17.9, "lowest_plasma_frequency_eV": 2.53, "highest_plasma_frequency_eV": 4.88, "resistivity_times_mean_free_path_along_best_axis_1e-16_ohm_m2": 13.7, "resistivity_times_mean_free_path_along_worst_axis_1e-16_ohm_m2": 45.5}, "ground_state": {"method": "r²SCAN", "program": "dft", "energy_above_hull_meV_per_atom": 48, "magnetic_order": "none"}, "notes_on_the_results": {"notes": ["The plasma frequency is 4.88 eV in the ab plane and 2.53 along c, with a root mean square of 4.24. On their own k-mesh, these sums have 0.27 states per eV and atom at the Fermi level.", "The resistivity times λ is 13.7 × 10⁻¹⁶ Ω m² in the ab plane and 45.5 along c, with a harmonic mean of 17.9."]}, "run_times": {"this_property": ["r²SCAN single point with band energies, 2 runs (8 atoms, 384 k-points): 11 s (bands at 75 k-points) and 13 s (bands at 168 k-points) on 4 vCPUs (AMD EPYC).", "r²SCAN single point with band energies, 5 runs (8 atoms, 384 k-points): from 8 s to 14 s (both of those: bands at 320 k-points) on 16 vCPUs (AMD EPYC), summing to 56 s.", "BoltzTraP2, band interpolation and Boltzmann transport, 4 runs (8 atoms, 5 bands): from 7 s (168 irreducible k-points) to 15 s (1,085 irreducible k-points) on 4 vCPUs (AMD EPYC), summing to 37 s.", "Together these used 19 vCPU-minutes."]}}